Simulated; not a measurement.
{"formula": "AgTe", "space_group": "Pnma", "property": "relaxed structure and ground state", "method": {"name": "PBE", "program": "dft", "in_general": "The crystal is relaxed with density functional theory in a plane-wave PAW code, using PBE, a GGA functional, with spin. DFT starts from a learned potential's guess (PET-MAD or PET-OMat) where that lies near the starting structure, and from the starting structure too where the guess goes far. A few collinear magnetic orders are tried wherever a moment survives, and the relaxation keeps the starting symmetry unless such an order lowers it. All this is at 0 K, for perfectly ordered crystals, without zero-point energy, spin–orbit coupling, a Hubbard U or long-range dispersion forces.", "caveats": ["Spin–orbit coupling, which is left out, may narrow or close this gap. In our tests on 257 tellurides, pooled over methods from PBE and r²SCAN to hybrids and G₀W₀, it took 0.2 eV off the gap in the median, and up to 0.6."]}, "structure": {"cell": {"a": 20.117, "b": 8.97, "c": 4.837}, "sites": [["Ag", "4c", 0.0584, 0.25, 0.2229], ["Ag", "4c", 0.3377, 0.25, 0.2184], ["Ag", "8d", 0.0709, -0.0082, 0.5909], ["Te", "4c", 0.2403, 0.25, 0.8044], ["Te", "4c", 0.4811, 0.25, 0.7893], ["Te", "8d", 0.1562, 0.0204, 0.0514]], "relaxed_in": "PBE", "starting_structure": "a measured one from the Crystallography Open Database", "before_relaxation": {"space_group": "Pnma", "cell": {"a": 20.1, "b": 8.882, "c": 4.614}, "sites": [["Ag", "4c", 0.0513, 0.25, 0.1669], ["Ag", "4c", 0.3442, 0.25, 0.2433], ["Ag", "8d", 0.0656, 0.0201, 0.6499], ["Te", "4c", 0.2368, 0.25, 0.851], ["Te", "4c", 0.4664, 0.25, 0.8417], ["Te", "8d", 0.1578, 0.0228, 0.0999]]}}, "values": {"volume_Å3_per_atom": 27.28, "density_g_per_cm3": 7.17, "formation_energy_eV_per_atom": -0.045, "band_gap_eV": 0.35, "least_direct_gap_eV": 0.35, "magnetic_order": "none"}, "measured": ["Measured at an unlisted temperature: a = 20.100 Å, b = 8.882 Å and c = 4.614 Å (Bindi et al., American Mineralogist 89, 1043, 2004; COD 9003495). The relaxed volume is 6.0% larger. In the measured cell, the relaxed fractional coordinates put the farthest atom 0.39 Å from its measured place. One Ag atom's 6 nearest Ag in the measured crystal lie at a mean of 3.22 Å, and in the relaxed one the same atoms lie at a mean of 3.43 Å. Either the calculation or the measurement may be at fault, since published coordinates are often much less sure than the cell."], "notes_on_the_results": {"notes": ["Relaxed AgTe: space group Pnma, 32 atoms in the primitive cell, 27.28 Å³ per atom, 7.17 g/cm³", "Neighbours: Ag1 has 4 Te (1 at 2.82, 1 at 2.92 and 2 at 2.97 Å) and 4 Ag (2 at 2.93 and 2 at 3.50 Å). Ag2 has 4 Te (1 at 2.80, 2 at 2.91 and 1 at 3.45 Å) and 2 Ag at 2.91 Å [AgTe₄, all to one side, with angles of 64, 101, 113 and 115°; 1 more Te at 3.55 Å]. Ag3 has 4 Te (2 at 2.82, 1 at 2.99 and 1 at 3.13 Å) and 4 Ag (3 at 2.91 to 2.99 and 1 at 3.50 Å). Te1 has 2 Ag at 2.80 and 3.45 Å and 2 Te at 2.92 Å. Te2 has 6 Ag (3 at 2.82, 1 at 2.92 and 2 at 2.99 Å). Te3 has 4 Ag at 2.82 to 3.13 Å and 1 Te at 2.92 Å.", "Formation energy: −0.045 eV per atom, from fcc Ag (space group Fm-3m) and trigonal Te (space group P3_121).", "Magnetism: no moments survive from a start with parallel spins.", "Band gap (PBE): 0.35 eV, direct, at Γ. Spin–orbit coupling, which is left out, may narrow or close this gap. In our tests on 257 tellurides, pooled over methods from PBE and r²SCAN to hybrids and G₀W₀, it took 0.2 eV off the gap in the median, and up to 0.6."]}, "run_times": {"this_calculation": ["The learned potential PET-MAD, first guess at the structure, which DFT may not use (32 atoms): 17 s on 4 vCPUs (Intel Xeon).", "PBE single point, 3 runs (32 atoms): from 30 s (18 k-points, light settings) to 75 s (12 k-points, spin-polarised) on 4 vCPUs (Intel Xeon), summing to 2.6 min.", "PBE single point, 2 runs (32 atoms): 31 s (64 k-points) and 33 s (60 k-points) on 16 vCPUs (Intel Xeon).", "PBE relaxation (32 atoms, 24 k-points, 8 steps): 42 s on 16 vCPUs (AMD EPYC).", "PBE single point with band energies, 2 runs (32 atoms, 30 k-points): 29 s (bands at 31 k-points) and 49 s (bands at 57 k-points) on 16 vCPUs.", "Together these used 61 vCPU-minutes."]}}